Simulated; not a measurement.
{"material": "amorphous SiO₂ on GaP", "family": "amorphous insulators on silicon, germanium and other cubic channels", "design": {"channel": "GaP", "host": "Si", "guest": null, "share": 0.1, "nitrogen": 0}, "what": "one periodic stack of amorphous SiO₂ and GaP(001), with two interfaces", "formula": "Ga48O102P40Si45", "method": "A stack is periodic, with two abrupt interfaces on GaP(001), and has no native oxide, interlayer, hydrogen or fixed charge. Both of the channel's faces end in Ga. The insulator has just enough extra anions to take the electrons of the faces' cut bonds. The insulator was melted and quenched between the faces by the learned potential PET-MAD, with every mass set to 25 u, under restraints that keep the channel whole, its back bonds free of anions, the anions apart and the film unpolarised. Then r²SCAN relaxed it for up to about eight steps at one k-point, with the channel's inner planes held, and lined up the two sides by the potentials at their atoms. The insulator's edges are medians over 6 cells of the glass alone, which PET-MAD quenched and r²SCAN relaxed. They are from PBE0 with 1/ε∞ of exact exchange, in one snapshot of PET-MAD's zero-point and 300 K vibrations. The channel's edges are HSE06's at r²SCAN's lattice, with the valence edge raised as spin–orbit coupling raises r²SCAN's. The code is our DFT code, but for the channel's lattice and spin–orbit shift and the glass's ε∞, which are VASP's.", "check_against_measurements": {"summary": "This method failed its check, against internal photoemission from one group on 12 channels and photoemission from seven groups on silicon. Between channels, a change in the insulator's conduction edge over the channel's valence edge was 0.68 eV off (root mean square), where 0.5 was allowed and predicting no change gives 0.70. A change of insulator was 0.69 eV off for electrons, against 0.64, and 0.87 for holes, against 0.92. Without silica, both were about twice as far off as predicting no change. Against internal photoemission, the conduction edges of insulators other than silica lay 0.5 eV too low on silicon, on average, and 0.5 eV too high on germanium. Barriers for holes were 0.7 eV too high on average, and Al₂O₃'s and HfO₂'s on silicon 0.9 to 2.3 eV too high. Nine of the alloy channels weren't compared, SiGe among them. The channel's gap, which the barrier for electrons subtracts, is unchecked, as are the density, the permittivity and the bonds.", "properties": {}}, "caveats": ["The potential feels no long-range field, and it sets where the ions near the interface end up, and so the interface's dipole. Melting eight pairs again in r²SCAN moved their mean barriers by up to 0.7 eV, and the standard errors leave that out.", "A stack has a gap if r²SCAN gives it over 0.3 eV at its one k-point. The others are averaged in, and the mean is unsound if they are the majority.", "By our own rule, a cell is partly crystallised if its cations' strongest Bragg peak is over half a perfect crystal's. Glassy ones have 0.15 to 0.4 of it, and some lie between.", "The hybrid's gaps of these glasses can miss those of real films by about 2 eV either way. Silica's is 9.9 eV against a measured 8.9 (Afanas'ev and Stesmans, 2000)."], "this_stack": {"electron_barrier_ev": 3.267, "hole_barrier_ev": 4.326, "r2scan_gap_at_one_k_point_ev": 2.285}, "mean_of_all_stacks": {"electron_barrier_ev": 3.518, "hole_barrier_ev": 4.075, "percent_with_a_gap": 100.0}, "partly_crystallised": false, "strongest_bragg_peak_of_the_cations": 0.198, "mean_atom_of_the_channel_faces": {"bonds_to_insulator_anions": 2.0, "bonds_to_insulator_cations": 0.125, "bonds_along_the_face": 0.0, "share_with_under_four_bonds": 0.062}, "largest_force_left_ev_angstrom": 0.095, "quench_ps": 13.8, "structure_from_learned_potential": {"lattice_angstrom": [[10.9, 0.0, 0.0], [0.0, 10.9, 0.0], [0.0, 0.0, 32.874]], "sites_fractional": [["Ga", 0.0343, 0.0018, 0.4172], ["Ga", 0.2304, 0.2163, 0.4012], ["Ga", 0.9765, 0.4567, 0.4106], ["Ga", 0.2555, 0.726, 0.4181], ["Ga", 0.5352, 0.0273, 0.4295], ["Ga", 0.7471, 0.2255, 0.4092], ["Ga", 0.514, 0.508, 0.4109], ["Ga", 0.7459, 0.7413, 0.4138], ["P", 0.1272, 0.3733, 0.37], ["P", 0.3923, 0.1134, 0.3756], ["P", 0.1345, 0.8606, 0.375], ["P", 0.38, 0.6223, 0.3715], ["P", 0.6305, 0.3706, 0.3723], ["P", 0.8841, 0.107, 0.3728], ["P", 0.624, 0.8812, 0.378], ["P", 0.8767, 0.6162, 0.375], ["Ga", 0.995, 0.2425, 0.3309], ["Ga", 0.2531, 0.9932, 0.3333], ["Ga", 0.0028, 0.7495, 0.3328], ["Ga", 0.2532, 0.5037, 0.3305], ["Ga", 0.4998, 0.2491, 0.332], ["Ga", 0.7483, 0.9962, 0.3325], ["Ga", 0.5025, 0.7558, 0.3333], ["Ga", 0.7493, 0.4982, 0.3309], ["P", 0.125, 0.125, 0.2901], ["P", 0.375, 0.375, 0.2901], ["P", 0.125, 0.625, 0.2901], ["P", 0.375, 0.875, 0.2901], ["P", 0.625, 0.125, 0.2901], ["P", 0.875, 0.375, 0.2901], ["P", 0.625, 0.625, 0.2901], ["P", 0.875, 0.875, 0.2901], ["Ga", 0.0, 0.0, 0.2487], ["Ga", 0.25, 0.25, 0.2487], ["Ga", 0.0, 0.5, 0.2487], ["Ga", 0.25, 0.75, 0.2487], ["Ga", 0.5, 0.0, 0.2487], ["Ga", 0.75, 0.25, 0.2487], ["Ga", 0.5, 0.5, 0.2487], ["Ga", 0.75, 0.75, 0.2487], ["P", 0.125, 0.375, 0.2072], ["P", 0.375, 0.125, 0.2072], ["P", 0.125, 0.875, 0.2072], ["P", 0.375, 0.625, 0.2072], ["P", 0.625, 0.375, 0.2072], ["P", 0.875, 0.125, 0.2072], ["P", 0.625, 0.875, 0.2072], ["P", 0.875, 0.625, 0.2072], ["Ga", 0.0, 0.25, 0.1658], ["Ga", 0.25, 0.0, 0.1658], ["Ga", 0.0, 0.75, 0.1658], ["Ga", 0.25, 0.5, 0.1658], ["Ga", 0.5, 0.25, 0.1658], ["Ga", 0.75, 0.0, 0.1658], ["Ga", 0.5, 0.75, 0.1658], ["Ga", 0.75, 0.5, 0.1658], ["P", 0.125, 0.125, 0.1243], ["P", 0.375, 0.375, 0.1243], ["P", 0.125, 0.625, 0.1243], ["P", 0.375, 0.875, 0.1243], ["P", 0.625, 0.125, 0.1243], ["P", 0.875, 0.375, 0.1243], ["P", 0.625, 0.625, 0.1243], ["P", 0.875, 0.875, 0.1243], ["Ga", 0.0043, 0.9952, 0.0824], ["Ga", 0.2451, 0.2584, 0.0832], ["Ga", 0.9956, 0.5083, 0.0807], ["Ga", 0.2421, 0.7566, 0.0827], ["Ga", 0.503, 0.9961, 0.084], ["Ga", 0.7475, 0.2545, 0.0866], ["Ga", 0.5009, 0.5013, 0.0817], ["Ga", 0.7543, 0.7488, 0.0815], ["P", 0.1273, 0.3935, 0.0387], ["P", 0.3699, 0.123, 0.0485], ["P", 0.1274, 0.8785, 0.0348], ["P", 0.3736, 0.6407, 0.0428], ["P", 0.6403, 0.3793, 0.0424], ["P", 0.8747, 0.1315, 0.0497], ["P", 0.6349, 0.8774, 0.0401], ["P", 0.8763, 0.6335, 0.0336], ["Ga", 0.9928, 0.2544, 0.0083], ["Ga", 0.2577, 0.0195, 0.9974], ["Ga", 0.0178, 0.7466, 0.988], ["Ga", 0.2441, 0.5362, 0.9978], ["Ga", 0.5123, 0.238, 0.0135], ["Ga", 0.7521, 0.0273, 0.0039], ["Ga", 0.4762, 0.7913, 0.0012], ["Ga", 0.7242, 0.5304, 0.9929], ["O", 0.5713, 0.5978, 0.7218], ["O", 0.2505, 0.0048, 0.7147], ["O", 0.155, 0.281, 0.5469], ["O", 0.6054, 0.2105, 0.8549], ["O", 0.0109, 0.9204, 0.4643], ["O", 0.3987, 0.2867, 0.9772], ["O", 0.2094, 0.3273, 0.7591], ["O", 0.1201, 0.1581, 0.9885], ["O", 0.1588, 0.1591, 0.8144], ["O", 0.0082, 0.6828, 0.4928], ["O", 0.1078, 0.3971, 0.8302], ["Si", 0.3736, 0.0936, 0.599], ["Si", 0.8504, 0.5601, 0.6759], ["O", 0.6086, 0.3096, 0.6145], ["O", 0.1466, 0.6743, 0.6415], ["Si", 0.5927, 0.6793, 0.482], ["O", 0.5018, 0.9788, 0.7256], ["Si", 0.2105, 0.3131, 0.6344], ["O", 0.8155, 0.1503, 0.8215], ["O", 0.8279, 0.3932, 0.5134], ["O", 0.8933, 0.2687, 0.9636], ["O", 0.9415, 0.5763, 0.8182], ["O", 0.1466, 0.6315, 0.9638], ["Si", 0.3248, 0.8393, 0.8635], ["O", 0.2295, 0.4258, 0.602], ["Si", 0.1518, 0.1545, 0.9393], ["O", 0.4764, 0.1071, 0.9152], ["Si", 0.0301, 0.7673, 0.6482], ["Si", 0.3001, 0.8403, 0.574], ["O", 0.2544, 0.9674, 0.8541], ["O", 0.8096, 0.6077, 0.7201], ["O", 0.7087, 0.4832, 0.5737], ["Si", 0.6108, 0.8774, 0.8876], ["Si", 0.9256, 0.3358, 0.4828], ["O", 0.6765, 0.9797, 0.8591], ["O", 0.4425, 0.0051, 0.4786], ["O", 0.6279, 0.8865, 0.6648], ["O", 0.3698, 0.1784, 0.8471], ["O", 0.5557, 0.5456, 0.9862], ["O", 0.1899, 0.8082, 0.7555], ["Si", 0.0777, 0.5433, 0.8343], ["Si", 0.938, 0.3092, 0.6562], ["O", 0.2206, 0.0901, 0.5057], ["O", 0.7166, 0.0717, 0.6206], ["O", 0.6428, 0.2046, 0.6829], ["O", 0.6043, 0.8707, 0.5815], ["O", 0.9422, 0.4418, 0.6796], ["O", 0.65, 0.1385, 0.4422], ["O", 0.3545, 0.0338, 0.7851], ["O", 0.8132, 0.7835, 0.4621], ["O", 0.336, 0.8302, 0.4503], ["Si", 0.2262, 0.4111, 0.5526], ["O", 0.3453, 0.4957, 0.9474], ["O", 0.4041, 0.2337, 0.4827], ["O", 0.3732, 0.5875, 0.6718], ["Si", 0.4763, 0.5837, 0.9468], ["Si", 0.7241, 0.1213, 0.8586], ["O", 0.844, 0.3254, 0.6181], ["O", 0.5888, 0.3775, 0.511], ["Si", 0.7214, 0.4095, 0.615], ["Si", 0.8381, 0.2621, 0.7898], ["O", 0.2431, 0.7653, 0.8972], ["O", 0.9893, 0.2124, 0.4991], ["Si", 0.3761, 0.0507, 0.7369], ["O", 0.6168, 0.9249, 0.935], ["Si", 0.4291, 0.8278, 0.4887], ["Si", 0.262, 0.7078, 0.783], ["O", 0.9953, 0.8648, 0.6124], ["O", 0.3617, 0.4105, 0.5332], ["Si", 0.4279, 0.5668, 0.7178], ["Si", 0.2816, 0.0824, 0.8245], ["Si", 0.0306, 0.9039, 0.5658], ["O", 0.9808, 0.2689, 0.7771], ["O", 0.4323, 0.4459, 0.4536], ["O", 0.7552, 0.2385, 0.7504], ["O", 0.4144, 0.4248, 0.7302], ["O", 0.4143, 0.122, 0.5527], ["Si", 0.7623, 0.163, 0.7091], ["Si", 0.6194, 0.1769, 0.6356], ["Si", 0.6938, 0.6105, 0.9011], ["Si", 0.6892, 0.6578, 0.7436], ["O", 0.8583, 0.0224, 0.9617], ["O", 0.7122, 0.6183, 0.7906], ["Si", 0.477, 0.2066, 0.8783], ["O", 0.2439, 0.0403, 0.9415], ["O", 0.0925, 0.5887, 0.8818], ["Si", 0.1021, 0.1548, 0.5271], ["Si", 0.7009, 0.4632, 0.5257], ["O", 0.606, 0.1152, 0.9834], ["Si", 0.7997, 0.5328, 0.8189], ["O", 0.1587, 0.8296, 0.5587], ["O", 0.7544, 0.5344, 0.8651], ["O", 0.6213, 0.6291, 0.4346], ["O", 0.4509, 0.6697, 0.4958], ["Si", 0.1025, 0.5737, 0.4866], ["O", 0.8682, 0.3293, 0.4364], ["Si", 0.369, 0.1077, 0.5057], ["Si", 0.2943, 0.6938, 0.6486], ["O", 0.5823, 0.8304, 0.4784], ["Si", 0.4478, 0.3716, 0.495], ["O", 0.3033, 0.8048, 0.6814], ["O", 0.1206, 0.1386, 0.4301], ["O", 0.3352, 0.766, 0.8209], ["O", 0.1873, 0.6006, 0.4482], ["Si", 0.1251, 0.693, 0.9159], ["O", 0.3779, 0.862, 0.5337], ["O", 0.7471, 0.0186, 0.7186], ["O", 0.0228, 0.4495, 0.4687], ["O", 0.7918, 0.391, 0.8068], ["O", 0.8877, 0.2, 0.6853], ["O", 0.4427, 0.3368, 0.8989], ["O", 0.4355, 0.7229, 0.9526], ["O", 0.9135, 0.677, 0.6539], ["O", 0.0686, 0.2725, 0.6378], ["Si", 0.6362, 0.943, 0.6194], ["Si", 0.3488, 0.344, 0.9364], ["Si", 0.3126, 0.3209, 0.7237], ["O", 0.3869, 0.1932, 0.7248], ["O", 0.3445, 0.7286, 0.6035], ["O", 0.0492, 0.0531, 0.5589], ["O", 0.4979, 0.089, 0.6277], ["O", 0.3568, 0.6438, 0.7524], ["O", 0.0663, 0.8503, 0.6881], ["O", 0.2153, 0.2869, 0.926], ["O", 0.2902, 0.1984, 0.6184], ["O", 0.1534, 0.5221, 0.5296], ["Si", 0.6347, 0.9221, 0.7129], ["O", 0.6706, 0.8049, 0.7404], ["Si", 0.5232, 0.0264, 0.9528], ["O", 0.7297, 0.5097, 0.6513], ["O", 0.1687, 0.6116, 0.8032], ["Si", 0.1163, 0.2898, 0.7955], ["O", 0.7889, 0.1584, 0.9005], ["O", 0.5509, 0.5643, 0.9054], ["Si", 0.8909, 0.1448, 0.9355], ["O", 0.014, 0.7789, 0.9328], ["O", 0.7685, 0.5863, 0.9428], ["O", 0.69, 0.6007, 0.5081], ["O", 0.9246, 0.859, 0.5347], ["Si", 0.199, 0.8663, 0.71], ["O", 0.6883, 0.7528, 0.8865], ["O", 0.0265, 0.1343, 0.914], ["O", 0.3073, 0.9633, 0.6023], ["O", 0.4664, 0.8623, 0.8767], ["O", 0.2519, 0.3474, 0.6798], ["Si", 0.9358, 0.8141, 0.4872], ["O", 0.425, 0.9508, 0.9813]]}, "structure_after_r2scan": {"lattice_angstrom": [[10.9, 0.0, 0.0], [0.0, 10.9, 0.0], [0.0, 0.0, 32.874]], "sites_fractional": [["Ga", 0.0302, 0.0025, 0.4171], ["Ga", 0.2293, 0.2181, 0.4029], ["Ga", 0.9756, 0.4581, 0.4102], ["Ga", 0.2477, 0.727, 0.4168], ["Ga", 0.5292, 0.026, 0.4287], ["Ga", 0.7418, 0.2251, 0.4088], ["Ga", 0.507, 0.509, 0.4101], ["Ga", 0.7423, 0.7407, 0.4126], ["P", 0.1266, 0.3736, 0.3702], ["P", 0.3891, 0.1141, 0.3757], ["P", 0.1309, 0.8628, 0.3743], ["P", 0.3757, 0.6243, 0.3708], ["P", 0.627, 0.3718, 0.3725], ["P", 0.8816, 0.1077, 0.3731], ["P", 0.6214, 0.8816, 0.3774], ["P", 0.8754, 0.6164, 0.3746], ["Ga", 0.9949, 0.2425, 0.3312], ["Ga", 0.2522, 0.9942, 0.3332], ["Ga", 0.0012, 0.7492, 0.3323], ["Ga", 0.2519, 0.5027, 0.3302], ["Ga", 0.4984, 0.2485, 0.3319], ["Ga", 0.7476, 0.9959, 0.3323], ["Ga", 0.5016, 0.7555, 0.3328], ["Ga", 0.7482, 0.4974, 0.3309], ["P", 0.125, 0.125, 0.2901], ["P", 0.375, 0.375, 0.2901], ["P", 0.125, 0.625, 0.2901], ["P", 0.375, 0.875, 0.2901], ["P", 0.625, 0.125, 0.2901], ["P", 0.875, 0.375, 0.2901], ["P", 0.625, 0.625, 0.2901], ["P", 0.875, 0.875, 0.2901], ["Ga", 0.0, 0.0, 0.2487], ["Ga", 0.25, 0.25, 0.2487], ["Ga", 0.0, 0.5, 0.2487], ["Ga", 0.25, 0.75, 0.2487], ["Ga", 0.5, 0.0, 0.2487], ["Ga", 0.75, 0.25, 0.2487], ["Ga", 0.5, 0.5, 0.2487], ["Ga", 0.75, 0.75, 0.2487], ["P", 0.125, 0.375, 0.2072], ["P", 0.375, 0.125, 0.2072], ["P", 0.125, 0.875, 0.2072], ["P", 0.375, 0.625, 0.2072], ["P", 0.625, 0.375, 0.2072], ["P", 0.875, 0.125, 0.2072], ["P", 0.625, 0.875, 0.2072], ["P", 0.875, 0.625, 0.2072], ["Ga", 0.0, 0.25, 0.1658], ["Ga", 0.25, 0.0, 0.1658], ["Ga", 0.0, 0.75, 0.1658], ["Ga", 0.25, 0.5, 0.1658], ["Ga", 0.5, 0.25, 0.1658], ["Ga", 0.75, 0.0, 0.1658], ["Ga", 0.5, 0.75, 0.1658], ["Ga", 0.75, 0.5, 0.1658], ["P", 0.125, 0.125, 0.1243], ["P", 0.375, 0.375, 0.1243], ["P", 0.125, 0.625, 0.1243], ["P", 0.375, 0.875, 0.1243], ["P", 0.625, 0.125, 0.1243], ["P", 0.875, 0.375, 0.1243], ["P", 0.625, 0.625, 0.1243], ["P", 0.875, 0.875, 0.1243], ["Ga", 0.0037, 0.995, 0.0822], ["Ga", 0.2441, 0.2585, 0.0831], ["Ga", 0.995, 0.5088, 0.0807], ["Ga", 0.2409, 0.7566, 0.0826], ["Ga", 0.5027, 0.9958, 0.0839], ["Ga", 0.7468, 0.255, 0.0861], ["Ga", 0.5002, 0.5014, 0.0815], ["Ga", 0.754, 0.7487, 0.081], ["P", 0.1251, 0.3926, 0.0384], ["P", 0.3673, 0.1213, 0.0484], ["P", 0.1254, 0.8775, 0.0341], ["P", 0.3708, 0.6389, 0.0428], ["P", 0.6381, 0.3787, 0.0412], ["P", 0.8721, 0.1295, 0.0491], ["P", 0.6327, 0.8767, 0.0395], ["P", 0.8751, 0.6322, 0.0328], ["Ga", 0.9889, 0.2541, 0.0077], ["Ga", 0.2542, 0.0188, 0.9968], ["Ga", 0.0156, 0.7449, 0.9872], ["Ga", 0.2403, 0.5353, 0.9975], ["Ga", 0.5104, 0.2347, 0.0133], ["Ga", 0.7492, 0.0262, 0.0027], ["Ga", 0.4724, 0.7885, 0.0011], ["Ga", 0.7234, 0.5277, 0.9922], ["O", 0.5554, 0.5962, 0.7202], ["O", 0.2368, 0.0036, 0.7144], ["O", 0.1432, 0.2856, 0.5445], ["O", 0.5964, 0.204, 0.854], ["O", 0.0077, 0.916, 0.4633], ["O", 0.3974, 0.2865, 0.9772], ["O", 0.1969, 0.321, 0.7577], ["O", 0.1168, 0.1577, 0.9884], ["O", 0.1491, 0.1565, 0.8145], ["O", 0.9936, 0.6817, 0.4935], ["O", 0.0969, 0.395, 0.8285], ["Si", 0.3601, 0.0926, 0.5973], ["Si", 0.8343, 0.5594, 0.6731], ["O", 0.5911, 0.3081, 0.6122], ["O", 0.1297, 0.6746, 0.6403], ["Si", 0.585, 0.683, 0.4802], ["O", 0.4885, 0.9767, 0.7244], ["Si", 0.1968, 0.3125, 0.6323], ["O", 0.8034, 0.1455, 0.8195], ["O", 0.816, 0.3949, 0.5113], ["O", 0.8866, 0.2686, 0.9634], ["O", 0.929, 0.5718, 0.817], ["O", 0.1427, 0.6282, 0.9626], ["Si", 0.3195, 0.8348, 0.8621], ["O", 0.2211, 0.426, 0.6006], ["Si", 0.1478, 0.1553, 0.9392], ["O", 0.4715, 0.103, 0.9149], ["Si", 0.0141, 0.7686, 0.6471], ["Si", 0.2861, 0.8393, 0.572], ["O", 0.2495, 0.9635, 0.8531], ["O", 0.7932, 0.6031, 0.7176], ["O", 0.6912, 0.4814, 0.5711], ["Si", 0.6056, 0.8721, 0.8876], ["Si", 0.9163, 0.337, 0.4817], ["O", 0.6729, 0.9752, 0.8597], ["O", 0.433, 0.0057, 0.478], ["O", 0.6088, 0.8849, 0.6625], ["O", 0.3594, 0.1768, 0.8478], ["O", 0.556, 0.5579, 0.9864], ["O", 0.1756, 0.8066, 0.7546], ["Si", 0.0657, 0.5409, 0.8332], ["Si", 0.9231, 0.3085, 0.6528], ["O", 0.2098, 0.0915, 0.5052], ["O", 0.7, 0.0693, 0.6178], ["O", 0.6324, 0.2056, 0.6805], ["O", 0.574, 0.8748, 0.5797], ["O", 0.9269, 0.4415, 0.6759], ["O", 0.6435, 0.138, 0.4414], ["O", 0.3452, 0.0373, 0.7841], ["O", 0.8039, 0.7871, 0.4612], ["O", 0.3301, 0.8333, 0.4477], ["Si", 0.2173, 0.4137, 0.5511], ["O", 0.344, 0.4947, 0.9478], ["O", 0.392, 0.2337, 0.4806], ["O", 0.3564, 0.5874, 0.6702], ["Si", 0.4717, 0.5863, 0.9473], ["Si", 0.7172, 0.1178, 0.8581], ["O", 0.8263, 0.3231, 0.6153], ["O", 0.5779, 0.3821, 0.5062], ["Si", 0.7041, 0.4081, 0.6124], ["Si", 0.8267, 0.2572, 0.788], ["O", 0.2377, 0.7592, 0.8952], ["O", 0.9771, 0.2121, 0.4981], ["Si", 0.3637, 0.05, 0.7357], ["O", 0.6095, 0.9193, 0.935], ["Si", 0.4199, 0.8302, 0.4869], ["Si", 0.2489, 0.7064, 0.7819], ["O", 0.9826, 0.8676, 0.6115], ["O", 0.3523, 0.4103, 0.5312], ["Si", 0.412, 0.5652, 0.7161], ["Si", 0.273, 0.0811, 0.8244], ["Si", 0.0177, 0.9068, 0.5649], ["O", 0.9701, 0.263, 0.7762], ["O", 0.4149, 0.4443, 0.4503], ["O", 0.7464, 0.2327, 0.7481], ["O", 0.3984, 0.423, 0.7278], ["O", 0.4039, 0.1233, 0.5515], ["Si", 0.7515, 0.16, 0.7062], ["Si", 0.6065, 0.1762, 0.6335], ["Si", 0.6883, 0.6045, 0.9004], ["Si", 0.6746, 0.6548, 0.7416], ["O", 0.8534, 0.0226, 0.9599], ["O", 0.7003, 0.6146, 0.7884], ["Si", 0.4694, 0.2029, 0.8782], ["O", 0.2391, 0.0403, 0.9407], ["O", 0.0818, 0.5863, 0.8806], ["Si", 0.0909, 0.157, 0.5261], ["Si", 0.689, 0.4655, 0.523], ["O", 0.6025, 0.113, 0.9825], ["Si", 0.7871, 0.5283, 0.817], ["O", 0.144, 0.8308, 0.5571], ["O", 0.74, 0.5287, 0.8629], ["O", 0.6146, 0.631, 0.4332], ["O", 0.4424, 0.6709, 0.4929], ["Si", 0.0916, 0.5766, 0.4862], ["O", 0.8635, 0.3311, 0.4349], ["Si", 0.3583, 0.1085, 0.5045], ["Si", 0.2775, 0.6937, 0.6471], ["O", 0.5734, 0.8337, 0.4773], ["Si", 0.4351, 0.3726, 0.4921], ["O", 0.2863, 0.8053, 0.6797], ["O", 0.1143, 0.1407, 0.4296], ["O", 0.3266, 0.7641, 0.8188], ["O", 0.1708, 0.6054, 0.4465], ["Si", 0.1193, 0.6892, 0.9147], ["O", 0.3615, 0.8584, 0.5312], ["O", 0.7337, 0.0153, 0.7148], ["O", 0.0162, 0.4491, 0.4691], ["O", 0.7794, 0.3869, 0.804], ["O", 0.876, 0.198, 0.682], ["O", 0.4391, 0.3341, 0.8988], ["O", 0.4245, 0.7236, 0.9525], ["O", 0.8969, 0.6784, 0.6521], ["O", 0.0536, 0.2752, 0.6334], ["Si", 0.6103, 0.9456, 0.6175], ["Si", 0.3466, 0.3437, 0.9367], ["Si", 0.2982, 0.3173, 0.7218], ["O", 0.3751, 0.1911, 0.722], ["O", 0.3275, 0.7277, 0.602], ["O", 0.0383, 0.0561, 0.5583], ["O", 0.484, 0.0857, 0.6268], ["O", 0.3405, 0.6414, 0.7505], ["O", 0.0506, 0.8503, 0.6874], ["O", 0.2123, 0.2879, 0.9265], ["O", 0.2764, 0.1973, 0.6165], ["O", 0.1474, 0.5278, 0.5289], ["Si", 0.62, 0.9194, 0.7105], ["O", 0.6573, 0.8021, 0.7377], ["Si", 0.5183, 0.0231, 0.9527], ["O", 0.7139, 0.5093, 0.6483], ["O", 0.1552, 0.6114, 0.8022], ["Si", 0.1052, 0.2855, 0.7947], ["O", 0.7857, 0.161, 0.8988], ["O", 0.5447, 0.5625, 0.9059], ["Si", 0.8859, 0.1466, 0.9344], ["O", 0.0104, 0.7771, 0.9319], ["O", 0.7668, 0.5756, 0.9409], ["O", 0.6815, 0.6046, 0.5067], ["O", 0.9116, 0.8638, 0.5335], ["Si", 0.1836, 0.8659, 0.7093], ["O", 0.6844, 0.7481, 0.8869], ["O", 0.0226, 0.1379, 0.9136], ["O", 0.2932, 0.963, 0.6], ["O", 0.4622, 0.8554, 0.8749], ["O", 0.2343, 0.3429, 0.6783], ["Si", 0.9265, 0.8152, 0.4866], ["O", 0.4204, 0.95, 0.9816]]}, "definitions": "The barrier for holes is the channel's valence edge less the insulator's, and that for electrons is the insulator's conduction edge less the channel's. By our own rule, the glass's valence edge passes over one filled level for every 20 anions, which in oxides usually puts it 0.2 to 0.7 eV under the highest, and with nitrogen can put it further. Its conduction edge passes over up to as many empty levels that are spread over fewer than ten atoms.", "run_times": ["r²SCAN and HSE06 on the channel's crystal in our DFT code (8 atoms): 15 s on 16 vCPUs (AMD EPYC).", "melt, quench and vibrations of the glass with PET-MAD, 6 runs (117 atoms): 2,438 to 2,602 s each on 4 vCPUs (AMD EPYC).", "r²SCAN relaxation of the glass in our DFT code, 6 runs (117 atoms): 114 to 294 s each on 16 vCPUs (AMD EPYC, Intel Xeon).", "levels of the glass in our DFT code, once with HSE06 and twice with dielectric-dependent PBE0, 6 runs (117 atoms): 205 to 374 s each on 16 vCPUs (AMD EPYC, Intel Xeon).", "melt and quench of the insulator on the channel with PET-MAD, 10 runs (235 atoms): 798 to 3,102 s each on 16 vCPUs (AMD EPYC, Intel Xeon).", "r²SCAN relaxation of the stack in our DFT code, 10 runs (235 atoms): 134 to 556 s each on 16 vCPUs (AMD EPYC, Intel Xeon)."]}